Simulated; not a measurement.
{"formula": "BiIrS", "space_group": "Pca2_1", "property": "refractive index and optical absorption", "method": {"name": "r²SCAN by independent particles, moved to HSE06's gap, without excitons, local fields, phonons or spin–orbit coupling", "program": "dft", "known_error": "In our tests on 54 crystals with direct gaps over 1.2 eV, it missed the refractive index measured below the gap by 3% on average, while Abbe numbers were about a quarter too high, and absorption near the edge was often only half the measured."}, "notes": ["If p, d or f levels of Bi and Ir form a band edge, spin–orbit coupling mixes them, which can brighten a weak or forbidden transition, though not one that parity forbids.", "The onsets share the error of HSE06's gap. In our tests on nine compounds of Pd, Pt or Ir without moments, none an oxide, fluoride or chloride, HSE06 missed the measured gap by 0.3 eV on average, either way.", "Coordinates of k are in the reciprocal axes of the conventional cell."], "caution": "Some of these results are doubtful; see the notes after them.", "values": {"refractive_index_at_long_wavelengths": 4.11, "electronic_permittivity": 16.9, "refractive_index_at_589_nm": 5.24, "refractive_index_at_589_nm_by_polarisation": {"along a": 5.26, "along b": 5.42, "along c": 5.06}, "birefringence_at_long_wavelengths": 0.142, "birefringence_at_589_nm": 0.36, "abbe_number": null, "onset_of_direct_absorption_at_1_per_μm_eV": 1.72, "onset_above_band_gap_eV": 0.45, "onset_of_direct_absorption_at_10_per_μm_eV": 1.82, "direct_absorption_at_589_nm_per_μm": 24, "efficiency_of_an_ideal_solar_cell_0.5_μm_thick_by_direct_absorption_percent": 19.5}, "structure": {"cell": {"a": 6.198, "b": 6.178, "c": 6.202}, "sites": [["Bi", "4a", 0.1243, 0.1339, 0], ["Ir", "4a", 0.0189, 0.7222, 0.1188], ["S", "4a", 0.1194, 0.6218, 0.7451]], "relaxed_in": "r²SCAN", "starting_structure": "a calculated one from the Alexandria database"}, "ground_state": {"method": "r²SCAN", "program": "dft", "energy_above_hull_meV_per_atom": 18, "magnetic_order": "none"}, "notes_on_the_results": {"notes": ["Every transition is moved up by 0.48 eV, which makes the least direct gap 1.69 eV, as in HSE06. The band gap in HSE06 is 1.27 eV, and without phonons nothing is absorbed between the two.", "The transition across r²SCAN's least direct gap, at a point near k = (0.17, 0, 0), is weak: its Kane energy 2|p|²/m is 0.30 eV, as a mean over polarisations (0.00 along a, 0.91 along b and 0.00 along c). The first transition at that point whose mean Kane energy is 1 eV or more lies 1.98 eV higher.", "The polarisations' onsets lie close together: their spread, from where one reaches 1 per μm to where all do, is 0.07 eV.", "Up to 9 eV, the mean ε₂, smoothed by 0.1 eV, has a peak of 25 at 2.9 eV.", "Light of 589 nm lies above the direct gap, so the index there is the real part of a complex one, which we haven't tested and which can change fast with the wavelength. The mean index rises by 0.0838 from 656 to 486 nm, for an Abbe number of 50.5, which doesn't count, since the crystal absorbs at or near those wavelengths.", "Sunlight (AM1.5G) offers 36.7 mA/cm² above the band gap of 1.27 eV, of which a film 500 nm thick on a mirror, with no reflection at its front, absorbs 22.1 by direct transitions. With only the radiative loss of a perfect absorber with that gap, a film's efficiency would be 19.5%. With so indirect a gap a real film also absorbs with a phonon's help, as silicon does, and could be far more efficient.", "Spin–orbit coupling, which is left out, narrows the least direct gap by 0.11 eV, and may move the onsets by as much.", "The remaining notes are on the crystal's structure and ground state.", "The crystal lies 18 meV per atom above another structure of this formula, one from the Materials Project in space group P2_13.", "Spin–orbit coupling narrows the gap in r²SCAN little, if at all. In our tests on such compounds of Pb, Bi or Po, that gap was typically 20 to 30% narrower than HSE06's, which may itself be too wide."]}, "run_times": {"this_property": ["HSE06 single point with band energies (12 atoms, 54 k-points, bands at 10 k-points): 36 s on 16 vCPUs (AMD EPYC).", "HSE06 single point (12 atoms, 54 k-points): 21 s on 16 vCPUs (AMD EPYC).", "r²SCAN single point with independent-particle optics (12 atoms, 128 k-points, 143 bands, k·p interpolation between the k-points): 89 s on 4 vCPUs (AMD EPYC).", "r²SCAN single point with independent-particle optics (12 atoms, 128 k-points, 1 k-point for the optics, 38 empty bands): 37 s on 4 vCPUs (AMD EPYC).", "Together these used 24 vCPU-minutes."]}}